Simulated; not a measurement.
{"reaction": "MgCp(NHtBu) → MgCp + NHtBu", "what": "Loss of NHtBu from (tert-butylamido)(cyclopentadienyl)magnesium as a radical, in the gas", "ligands": {"Cp": "cyclopentadienyl", "NHtBu": "tert-butylamido"}, "about": "Each species is calculated as one uncharged molecule in vacuum, in its lowest form found, whatever its form in a real solid, liquid or vapour. Molecules are chosen to fill series, and some have never been made.", "series": ["Loss of X from MgCpX as a radical, in the gas", "Loss of NHtBu from Mg(NHtBu)Z as a radical, in the gas"], "method": {"program": "The DFT code, in Gaussian basis sets, with all electrons and scalar relativity (X2C).", "structures": "Shapes, conformers and spins were searched with the learned potential OrbMol-v2. The lowest few of each spin were then relaxed in PBE0-D3(BJ), which also gave the harmonic vibrations. That used x2c-TZVPPall on C and H, and the energies' basis on other atoms.", "energies": "Single points on those structures, each with a search for lower electronic states, in x2c-TZVPPall (quadruple zeta from K on) with added diffuse functions, and with no counterpoise correction. Open shells are unrestricted, and so is a singlet where that lowers it. Each species has the spin that is lowest in ωB97M-V, which is the main method. ωB97M(2) is a double hybrid.", "CCSD(T)": "On restricted Hartree–Fock orbitals, in x2c-TZVPPall, plus MP2's change on going to x2c-QZVPPall with added diffuse functions. Hf to Hg instead have cc-pwCVTZ-PP and cc-pwCVQZ-PP, with core potentials. The valence is correlated, with any shells just under it, and the rest is frozen. It isn't extrapolated to a complete basis.", "thermal_terms": "An ideal gas at 1 bar, of rigid rotors with PBE0-D3(BJ)'s unscaled harmonic vibrations. The entropy of modes under about 100 cm⁻¹ is damped by Grimme's formula. Only one conformer counts, so entropies and free energies of floppy molecules are rough. All the methods share these terms, and the spin–orbit shift.", "charges_and_bond_orders": "Intrinsic charges and spin populations come from the DFT code's own form of intrinsic atomic orbitals, and bond orders are Wiberg–Mayer indices in similar orbitals.", "spin_orbit_coupling": "Only degenerate radicals' first-order lowering is counted, from their PBE0 orbitals, or for a free atom from the DFT code's built-in PBE atom."}, "check_against_measurements": "This reaction counts as unchecked, as the check had too few cases like it. On 36 measured main-group bond enthalpies (nearly all to H, halogens or alkyls, and none of them to Ga or In), ωB97M-V is off by a mean of 10 kJ/mol (3.1%), and passes the marks that were set beforehand.", "check_of_the_search": "Of 139 random reactions that were searched again, with 2.5 times the effort and other random starts, 0 of 263 species and 2 of 32 saddles came out over 4 kJ/mol lower. The largest fall in a barrier was 41 kJ/mol (13%). The reaction enthalpies moved by a mean of 0.1 kJ/mol (0.04%). That leaves out 1 whose repeat hadn't ended.", "products_less_reactants": {"enthalpy_at_298_K_kJ_per_mol": {"ωB97M-V": 331.2, "PBE0-D3(BJ)": 303.3, "r²SCAN-D4": 297.9, "ωB97M(2)": 316.6, "CCSD(T)": 327.3}, "agreement": "The 5 values agree on its sign. They span 33 kJ/mol, or 10% of ωB97M-V's.", "its_parts_kJ_per_mol": {"ωB97M-V electronic energy": 339.6, "spin–orbit shift": 0.0, "PBE0-D3(BJ) zero-point energy": -8.2, "heating to 298 K": -0.3}, "PBE0-D3(BJ)_entropy_at_298_K_J_per_mol_K": 163, "ωB97M-V_Gibbs_energy_at_1_bar_kJ_per_mol": {"298 K": 283, "500 K": 247, "700 K": 211}, "D3(BJ)_dispersion's_part_of_PBE0's_value_kJ_per_mol": 12.6}, "the_broken_bond_in_PBE0-D3(BJ)": {"ligand": "NHtBu", "distances_Å": {"Mg–N": 1.898}, "bond_order": 0.45, "relaxed_force_constant_N_per_m": 258, "ligand's_intrinsic_charge_e": -0.78, "ligand's_Bader_charge_e": -0.84, "electronic_energy_to_part_the_unrelaxed_fragments_kJ_per_mol": 316, "their_relaxation_afterwards_kJ_per_mol": {"the rest": -1, "the ligand": -5}}, "ceilings_on_the_rate": {"method": "A rough ceiling, as no path was searched: the equilibrium constant, times the rate at which the two products would rejoin if every collision of hard spheres 5 Å across did so, and at most kT/h. A barrier to rejoining, a change of spin or the need to line up makes the real rate lower, perhaps by powers of ten. It's the forward rate alone, in the high-pressure limit, so a small molecule at a reactor's pressure can be far slower, and a surface far faster. The rates aren't checked against measurements, and an error of 10 kJ/mol changes one 8-fold at 300 °C. The methods share their entropies, whose error can be tenfold too, and isn't in the spread.", "200 °C": {"log10_of_the_rate_per_s": {"ωB97M-V": -18.0, "PBE0-D3(BJ)": -14.9, "r²SCAN-D4": -14.3, "ωB97M(2)": -16.4, "CCSD(T)": -17.5}, "spread_across_methods_in_powers_of_ten": 3.7, "in_ωB97M-V": {"set_by": "the products' parting", "ΔH_kJ_per_mol": 329, "log10_of_the_prefactor_of_exp(−ΔH/RT)_per_s": 18.4}}, "300 °C": {"log10_of_the_rate_per_s": {"ωB97M-V": -11.5, "PBE0-D3(BJ)": -9.0, "r²SCAN-D4": -8.5, "ωB97M(2)": -10.2, "CCSD(T)": -11.2}, "spread_across_methods_in_powers_of_ten": 3.0, "in_ωB97M-V": {"set_by": "the products' parting", "ΔH_kJ_per_mol": 328, "log10_of_the_prefactor_of_exp(−ΔH/RT)_per_s": 18.4}}, "400 °C": {"log10_of_the_rate_per_s": {"ωB97M-V": -7.0, "PBE0-D3(BJ)": -4.9, "r²SCAN-D4": -4.4, "ωB97M(2)": -5.9, "CCSD(T)": -6.7}, "spread_across_methods_in_powers_of_ten": 2.6, "in_ωB97M-V": {"set_by": "the products' parting", "ΔH_kJ_per_mol": 327, "log10_of_the_prefactor_of_exp(−ΔH/RT)_per_s": 18.3}}}, "species": [{"species": "MgCp(NHtBu)", "name": "(tert-butylamido)(cyclopentadienyl)magnesium", "formula": "C9H15MgN", "spin": "singlet", "starts_relaxed": {"by the learned potential": 32, "by DFT, until clearly higher": 1}, "in_PBE0-D3(BJ)": {"bonds_to_the_centre": [{"ligand": "Cp", "count": 1, "binds": "by 5 of its 5 possible donor atoms", "distances_Å": {"Mg–C": [2.313, 2.313, 2.313, 2.314, 2.315]}, "sum_of_those_bonds'_orders": 0.29, "ligand's_intrinsic_charge_e": -0.91}, {"ligand": "NHtBu", "count": 1, "distances_Å": {"Mg–N": 1.898}, "bond_order": 0.45, "relaxed_force_constant_N_per_m": 258, "ligand's_intrinsic_charge_e": -0.78}], "angles_degrees": {"Cp–Mg–N": [178]}, "centre's_charge_e": {"intrinsic": 1.68, "Bader": 1.69}, "dipole_moment_D": 0.52, "highest_filled_level_eV": -5.5, "orbital_gap_eV": 5.05, "zero_point_energy_kJ_per_mol": 579.5, "entropy_at_298_K_J_per_mol_K": 464, "strongest_harmonic_infrared_bands_[cm⁻¹,km/mol]": [[805, 310], [1033, 51], [1255, 106], [3031, 62], [3119, 124]], "atoms_Å": "Mg 0.000 0.000 0.000; C -0.134 -1.537 -1.723; C 1.141 -0.929 -1.787; C 0.956 0.447 -2.058; C -0.435 0.688 -2.166; C -1.108 -0.537 -1.957; H -0.330 -2.585 -1.546; H 2.090 -1.429 -1.665; H 1.739 1.180 -2.188; H -0.899 1.638 -2.386; H -2.177 -0.688 -1.991; C 0.178 -0.899 3.916; C -0.769 -0.332 2.855; C -1.819 0.546 3.541; C -1.473 -1.488 2.153; N -0.039 0.417 1.852; H 0.710 -0.086 4.417; H 0.922 -1.547 3.447; H -0.355 -1.473 4.679; H -2.384 -0.005 4.299; H -2.518 0.942 2.802; H -1.335 1.394 4.033; H -2.049 -2.101 2.848; H -0.743 -2.145 1.666; H -2.171 -1.110 1.396; H 0.446 1.193 2.279"}}, {"species": "MgCp", "name": "(cyclopentadienyl)magnesium", "formula": "C5H5Mg", "spin": "doublet", "⟨S²⟩_in_ωB97M-V": 0.75, "starts_relaxed": {"by the learned potential": 24, "by DFT, until clearly higher": 1}, "in_PBE0-D3(BJ)": {"bonds_to_the_centre": [{"ligand": "Cp", "count": 1, "binds": "by 5 of its 5 possible donor atoms", "distances_Å": {"Mg–C": [2.349, 2.349, 2.351, 2.352, 2.353]}, "sum_of_those_bonds'_orders": 0.27, "ligand's_intrinsic_charge_e": -0.94}], "centre's_charge_e": {"intrinsic": 0.94, "Bader": 0.89}, "centre's_intrinsic_spin_population": 0.94, "dipole_moment_D": 0.46, "highest_filled_level_eV": -4.89, "orbital_gap_eV": 2.96, "zero_point_energy_kJ_per_mol": 219.4, "entropy_at_298_K_J_per_mol_K": 295, "strongest_harmonic_infrared_bands_[cm⁻¹,km/mol]": [[383, 48], [802, 247], [1033, 30], [1156, 8], [1470, 5]], "atoms_Å": "Mg 0.000 0.000 0.000; C -0.815 2.184 -0.316; C 0.221 2.251 0.643; C 1.426 1.867 0.013; C 1.135 1.562 -1.337; C -0.250 1.758 -1.540; H -1.852 2.436 -0.150; H 0.114 2.563 1.672; H 2.402 1.834 0.474; H 1.850 1.255 -2.087; H -0.779 1.628 -2.472"}}, {"species": "NHtBu", "name": "tert-butylaminyl radical", "formula": "C4H10N", "smiles": "CC(C)(C)[NH]", "spin": "doublet", "⟨S²⟩_in_ωB97M-V": 0.754}], "run_times": ["search over shapes, conformers and spins, with the learned potential OrbMol-v2, 3 runs (11 to 26 atoms): 19 to 199 s each on 4 vCPUs (AMD EPYC).", "PBE0-D3(BJ) relaxations and vibrations, in the DFT code (26 atoms): 137 s on 16 vCPUs (AMD EPYC).", "single points in four functionals, with PBE0's charges and bond orders, in the DFT code (26 atoms): 112 s on 16 vCPUs (AMD EPYC).", "PBE0-D3(BJ) relaxations and vibrations, in the DFT code, 2 runs (11 to 15 atoms): 46 to 48 s each on 4 vCPUs (AMD EPYC).", "single points in four functionals, with PBE0's charges and bond orders, in the DFT code, 2 runs (11 to 15 atoms): 65 to 67 s each on 4 vCPUs (AMD EPYC).", "CCSD(T) in a triple-zeta basis, and MP2 in a quadruple-zeta one, in the DFT code (26 atoms): 27 s on one H200.", "CCSD(T) in a triple-zeta basis, and MP2 in a quadruple-zeta one, in the DFT code, 2 runs (11 to 15 atoms): 84 to 133 s each on 16 vCPUs (AMD EPYC).", "PBE0-D3(BJ) single points of the two unrelaxed fragments, in the DFT code (11 atoms): 9 s on 8 vCPUs (AMD EPYC)."]}